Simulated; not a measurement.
{"film": "Mo", "face": "Mo(110)", "precursor": "Mo(CO)6", "co_reactants": ["CH3CH(CH3)OH"], "about": "A calculated cycle of thermal atomic layer deposition (ALD), in growth on one face of the film itself, so it says nothing of nucleation on another material. Its values are calculated, and use a measurement only where they say so. The precursor and the process may never have been tried, and volatility wasn't calculated. * marks an adsorbed species, (g) a gas and (s) a solid. Formulas show which atoms are joined, and no multiple bonds.", "caveat": "In rev-vdW-DF2's tests of this slab with Cl, CO and an adatom, a finer k-mesh than the energies' moved an energy of adsorption by up to 0.03 eV (1.5%), a wider cell (where the site was the same) by 0.02 eV (0.8%), and more held layers by 0.02 eV (0.9%), where the percentages are of those energies' mean size.", "series": ["Thermal ALD on Mo(110) with CH3CH(CH3)OH, in which the metal's precursor changes", "Thermal ALD on Mo(110) from Mo(CO)6, in which the co-reactant changes", "Thermal ALD from Mo(CO)6 and CH3CH(CH3)OH, in which the film or its face changes"], "conditions": "Mo(CO)6 at 10 Pa for 2 s, then CH3CH(CH3)OH at 100 Pa for 10 s, each followed by 5 s in vacuum.", "method": {"slab": "The slab was cut from the crystal at rev-vdW-DF2's lattice (a = 3.149 Å), and is 6.7 Å thick, with its lowest 50% of atoms held.", "dft": "Plane-wave PAW DFT in our DFT code. Each adsorbed fragment and each step was calculated alone on a slab about 11 to 14 Å wide. Learned potentials proposed poses and paths, and rev-vdW-DF2 gave the structures and the adsorbates' harmonic vibrations. r²SCAN+rVV10, optB88-vdW and RPBE are single points on those. optB88-vdW is close kin to rev-vdW-DF2, so their agreement shows little. RPBE has no dispersion, and can leave a molecule unbound on those structures, which acts as a false barrier to its landing, so its kinetics means little for bulky precursors.", "network": "The steps were listed by rule: the loss of each ligand, the scissions of small fragments, chosen transfers of H and of ligands, and the ways to volatile products. A step outside that list may be faster. A metal complex or silane that any of our cycles doses is taken only in the pose in which it lands, even where a step makes it on the face. Some have a form that is lower by 0.2 to about 2 eV, so such a step can be far too slow. A larger ligand breaks down only by the one or two routes that a rough search with the learned potential PET-MAD found easiest, and takes H in one order. That choice matters: for one Ru precursor, adding other cycles' carbon fragments cut the growth 7 to 600 times, and the precursor's own deposition thousands of times.", "rates": "Harmonic transition-state theory, on the adsorbates' own modes less a saddle's lowest, with those under 50 cm⁻¹ raised to that, and ideal gases with their full entropy. There's no tunnelling, and equivalent paths count once. Diffusion and a molecule's landing in its adsorbed state are assumed to have no barrier. An atom joins or leaves a solid, with no barrier, as a bare adatom. On a flat face a lone one usually lies well above the solid, so the last ligand may leave more easily at a real step or island. A metal atom can also do so with one of the face's O, as at a kink, and in a further run with one halogen. Either can give etching, which may or may not be real. Where DFT's layers of a compound film's own elements, or of Al or Zn, gather into islands, atoms also pass straight between those and the solids, which can speed etching as well as growth, though a step's values are a lone adatom's. Other atoms first have to leave theirs.", "simulation": "Our own mean-field rate equations, with 15 sites a nm² and nothing fitted to measurements, ran from the clean face for up to 100 cycles. Residues can go on building up for thousands, so even a growth that isn't marked as still changing may later fall, or stop. By-products never return, one with a metal, Si or B but no C or H leaves no faster than its vapour pressure in that functional allows (where it isn't also a reactant, and the calculated solids and 100 Pa of O2 can make it up; RPBE's is often many powers of ten above the others', and can give false etching), and the face keeps its structure. In a cycle, residues stay on top and block the face, and a solid that their chemical potentials favour is only noted. The precursor was also run by itself, on the steps that all its cycles on this face share, and once more with its metal's carbides, nitrides, oxides and phosphides free to grow and one atomic layer of the film within reach. Any carbon of its own can also become graphite, with no barrier, in a third such run, and in no other. In those three its own O, and its N except on a nitride, are crowded as its other fragments are. No other solid has a surface of its own, so the model can miss the growth of an oxide that ends a real window. The cycles ended sooner only where they repeated exactly, or were very slow to integrate. Any others are marked as still changing if their deposit varied by over 5% plus 0.005 atoms a nm² in the last 30, unless they swing. A swing's mean can depend on the time steps. Bare foreign adatoms that are under 1e-20 a site name no solid, unless the face also holds islands of them, or bare carbon chains.", "crowding": "A fragment's binding weakens as in DFT's layers of it, or of one with the same two or more atoms other than H, and steeply beyond the densest, which a small cell can make too sharp for a large ligand. Any other, and NH3, is raised by the layer's spreading pressure times its van der Waals footprint, and if it's volatile by at most its binding. Any attraction in DFT's layers is left out, unless single atoms gather into islands. A gas with a calculated vapour pressure counts as volatile above 1e-4 Pa, a sharp switch that can itself start or stop the growth. Only this cycle's own layers lend their curves, so another cycle on this face may crowd the same fragment differently. A molecule that may lie on top of the layer takes almost no room, so one that evaporates slowly can pile up past a layer. A metal complex's saddle is raised as its reactants are, and any other by the mean of its two sides. There are no hydrogen bonds between unlike species, so NH3 and H2O are hindered too much. In 5678 of our rev-vdW-DF2 calculations of a fragment or a saddle in a layer of another, made after this rule was chosen, the mean rise was 0.52 eV, and 0.80 eV by this rule, whose mean error was 0.50 eV (77% of the rises' mean size). 40% of those layers were of O, CO, Cl or F, and 75% on pure metals. A full layer can jam, since a step's products need their whole size in it, which can give a false lack of growth. Growth can be very sensitive to those sizes: making one residue 7% smaller cut one cycle's a hundredfold, and giving fragments that differ only in H their own sizes, in place of one, moved some onsets by over 200 K, in several functionals alike. The model also assumes that H crowds only H, that bare metal atoms crowd only each other, that a co-reactant's own O, N, halogen, Si, B, Al or Zn species crowd only each other (but for O beside a halide or oxide precursor), and that all the rest crowd each other. In DFT's layers those groups do crowd each other. The assumption stands in for a real layer's defects and for reactions on top of it, so the groups' amounts can add up to more than a real face holds. One further run has a single group. Where a layer was calculated in two cells, and its lone fragment binds more strongly in the wider one than in the narrower, that gain is left out, as is any smaller repulsion."}, "checks_against_measurements": ["This model missed our pass mark against published processes (70% of each outcome right, and temperatures within 50 K, better than guessing their median and 75% in order). So did an earlier version, whose cases guided its changes. It ran at its own doses, on flat faces, and is fitted to no case, but wasn't built blind to any. Growth counted, self-limited or not, at any temperature that the paper tried, unless one foreign solid stayed favoured. The figures are rev-vdW-DF2's. Its new cases are too few for a pass. Of 6 processes that grew the metal, it grew it in 3, but all of those are just old cases with one more dose. In 6 that grew an oxide or a nitride, it grew no metal, but nothing else either. For 7 precursors, its temperatures of decomposition were a mean 219 K from the published ones (42% of the absolute temperature; +162 K with its sign), or 120 K (23%; +40 K) if their carbon can become graphite, against 85 K for guessing their median. Many of the published ones are only upper bounds, and one is disputed. On the old cases, which are no test of the changes, it grew the metal in 19 of the 24 that did (RPBE in 4, and rev-vdW-DF2 in 2 if every adsorbate crowds every other), and wrongly in 3 of the 11 that didn't. It was off by 78 K (16%; +58 K) in 18 lowest reported temperatures of growth, against 47 K for guessing, and by 267 K (50%; +255 K) in 8 of decomposition, or 126 K (24%; +37 K) with graphite, against 86 K. Temperatures outside 50 to 650 °C count as those ends, and without graphite 9 of the 15 precursors didn't decompose below 650 °C. Most of the processes that grew the metal burn the ligands of Ru, Rh or Ir, and none confirms the model's growth from a chloride, or of a silicide or an aluminide.", "Against the tabulated enthalpies of 26 whole reactions of 12 precursors (halides, carbonyls and RuO₄), for each molecule of precursor, the mean absolute error was 1.57 eV (47% of the mean size) in rev-vdW-DF2, 1.59 (47%) in r²SCAN+rVV10, 1.94 (57%) in optB88-vdW and 1.76 (52%) in RPBE. Every one was too far uphill in every method, so the methods' spread doesn't show this error. VASP repeated three of them in all but RPBE, and was a further 0.05 to 0.36 eV uphill (2% to 13% of the error). In rev-vdW-DF2, 93 differences between them of over 0.3 eV (5.1 on average) were 15% off, and 95% had the right sign. So rev-vdW-DF2 missed our pass mark (0.5 eV and 15%). For 3 that burn two precursors' ligands, the mean absolute error was 5.53 eV (8.9% of the mean size) in rev-vdW-DF2, 4.46 (7.1%) in r²SCAN+rVV10, 5.67 (9.1%) in optB88-vdW and 4.88 (7.8%) in RPBE. So rev-vdW-DF2 missed our pass mark (the same).", "Against 15 barriers of small molecules on Ru, Rh, Ir and NiAl, derived from measurements (three are those of functionals that match molecular beams, one of them RPBE), the mean absolute error was 0.41 eV (46% of the mean size) in rev-vdW-DF2, 0.50 (55%) in r²SCAN+rVV10, 0.35 (39%) in optB88-vdW and 0.16 (18%) in RPBE. On average rev-vdW-DF2 put the 7 from the gas 0.56 eV (77%) too low, the 5 splittings on the surface 0.29 eV (31%) too low and the 3 recombinations 0.28 eV (22%) too high. In rev-vdW-DF2, 29 differences between them of over 0.2 eV (0.87 on average) were 58% off, and 86% had the right sign. So rev-vdW-DF2 missed our pass mark (0.2 eV and 25%, with differences under 50% off and 85% right in sign). RPBE met it. Trends between faces are barely tested. No measured case had a halogen, a precursor or a large ligand, or was on Mo or a silicide.", "Against 9 binding energies of H, O and small molecules on Ru, Rh and Ir, derived from measurements, the mean absolute error was 0.33 eV (29% of the mean size) in rev-vdW-DF2, 0.49 (43%) in r²SCAN+rVV10, 0.33 (29%) in optB88-vdW and 0.29 (25%) in RPBE. In rev-vdW-DF2, all of them were too strong. RPBE's error is mostly that of NH₃ and two alkanes, which it binds too weakly or not at all. In rev-vdW-DF2, 7 differences between them of over 0.2 eV (0.61 on average) were 25% off, and 100% had the right sign. So rev-vdW-DF2 missed our pass mark (0.2 eV and 25%, with differences under 50% off and 85% right in sign). Trends between faces are barely tested. No measured case had a halogen, a precursor or a large ligand, or was on Mo or a compound."], "this_network": {"fragments": 55, "steps": {"with a saddle": 76, "with no saddle on their lowest proposed path": 1, "with an estimated top": 2}, "layers": 10}, "how_steps_are_given": "Each functional's list is the reaction energy and the barrier (electronic, in eV), and log10 of the rate constant per second at 200, 300 and 400 °C. All are for the bare face, and count from reactants that lie apart, so crowding changes them. A rate is the constant times each reactant's coverage, and a landing's is for one site at its dose's pressure. The bonds and the prefactor are rev-vdW-DF2's, and the prefactor goes with the electronic barrier at 300 °C. The lists of fastest steps rank only scissions, chosen transfers and desorption, and not additions or most other reverse steps, which may be faster.", "cycle": {"simulation": "rev-vdW-DF2's at 125 °C", "outcome": "unlimited growth, with solid C favoured", "its last cycle's balance for each Mo atom, to two figures, without traces but with side reactions, which an endless supply of gas can make huge": "Mo(CO)6(g) → Mo(s) + 6 CO(g)", "route": "One closed route along that cycle's net flows, for one unit of Mo. Others run beside it, so its net reaction needn't be the balance. On balance this route takes up no CH3CH(CH3)OH.", "net": {"reaction": "Mo(CO)6(g) → Mo(s) + 6 CO(g)", "electronic energy, and free energy at 200, 300 and 400 °C with each gas at 1 bar, in eV": {"rev-vdW-DF2": [5.08, 1.32, 0.61, -0.1], "r²SCAN+rVV10": [5.26, 1.5, 0.79, 0.09], "optB88-vdW": [5.06, 1.31, 0.59, -0.11], "RPBE": [4.55, 0.79, 0.07, -0.63]}, "agreement": "The functionals agree on the sign at 300 °C, where they differ by up to 0.72 eV, or 140% of its mean size.", "by_other_methods": {"about": "Enthalpy at 298 K, partly from measurement. The gases and the solid's free atoms are in each method, in Gaussians, with rev-vdW-DF2's vibrations. The atoms condense by their elements' measured enthalpies of sublimation (CRC Handbook, 2000), and a compound forms from its elements in rev-vdW-DF2. It has no spin–orbit coupling, whose lowering of a heavy atom would put deposition further downhill. No rate or simulation uses it. Against the tabulated enthalpies of 12 reductions of gaseous halides and oxides by H₂, the mean absolute error was 0.46 eV (20% of the mean size) in ωB97M-V, 0.55 (23%) in ωB97M(2) and 0.35 (15%) in CCSD(T). So ωB97M-V missed our pass mark (0.5 eV and 15%). On the 26 reactions by which the slabs' methods were checked, the mean absolute error was 0.72 eV (21% of the mean size) in ωB97M-V, 0.85 (25%) in ωB97M(2) and 0.32 (9.4%) in CCSD(T). On the 3 that burn ligands, the mean absolute error was 1.68 eV (2.7% of the mean size) in ωB97M-V, 1.68 (2.7%) in ωB97M(2) and 0.32 (2.1%) in CCSD(T) (on the 1 that gave a value). No scored case had Rh or Ir.", "enthalpy_at_25_°C_eV": {"CCSD(T)": 2.57, "ωB97M-V": 2.15, "ωB97M(2)": 3.05}}}, "doses": [{"dose": "Mo(CO)6", "sum": "Mo(CO)6(g) → Mo(s) + 6 CO(g)", "steps": [{"step": "Mo(CO)6(g) → Mo(CO)6*", "rev-vdW-DF2": [-4.69, 0.0, 3.7, 3.7, 3.6], "r²SCAN+rVV10": [-5.26, 0.0, 3.7, 3.7, 3.6], "optB88-vdW": [-4.4, 0.0, 3.7, 3.7, 3.6], "RPBE": [-2.05, 0.0, 3.7, 3.7, 3.6]}, {"step": "Mo(CO)6* → Mo(CO)5* + CO*", "rev-vdW-DF2": [-1.43, 0.08, 11.8, 12.0, 12.1], "r²SCAN+rVV10": [-1.57, 0.11, 11.6, 11.8, 11.9], "optB88-vdW": [-1.34, 0.03, 12.4, 12.5, 12.5], "RPBE": [-1.26, 0.0, 13.0, 13.1, 13.1], "bonds_at_the_saddle": "Mo–C 2.73 Å", "log10_prefactor": 12.7}, {"step": "Mo(CO)5* → Mo(CO)4* + CO*", "rev-vdW-DF2": [-0.79, 0.39, 8.1, 8.9, 9.4], "r²SCAN+rVV10": [-1.03, 0.36, 8.5, 9.2, 9.7], "optB88-vdW": [-0.76, 0.36, 8.4, 9.1, 9.6], "RPBE": [-0.68, 0.33, 8.8, 9.5, 9.9], "bonds_at_the_saddle": "Mo–C 3.11 Å", "log10_prefactor": 12.3}, {"step": "Mo(CO)4* → Mo(CO)3* + CO*", "rev-vdW-DF2": [0.22, 0.37, 8.9, 9.6, 10.1], "r²SCAN+rVV10": [0.22, 0.4, 8.6, 9.3, 9.9], "optB88-vdW": [0.22, 0.32, 9.4, 10.0, 10.5], "RPBE": [0.12, 0.19, 10.8, 11.2, 11.4], "bonds_at_the_saddle": "Mo–C 3.47 Å", "log10_prefactor": 12.9}, {"step": "Mo(CO)3* → Mo(CO)2* + CO*", "rev-vdW-DF2": [0.35, 0.42, 8.8, 9.6, 10.2], "r²SCAN+rVV10": [0.37, 0.45, 8.4, 9.3, 9.9], "optB88-vdW": [0.32, 0.38, 9.2, 9.9, 10.4], "RPBE": [0.21, 0.29, 10.2, 10.7, 11.1], "bonds_at_the_saddle": "Mo–C 2.82 Å", "log10_prefactor": 13.3}, {"step": "Mo(CO)2* → Mo(CO)* + CO*", "rev-vdW-DF2": [0.5, 0.5, 8.6, 9.3, 9.9], "r²SCAN+rVV10": [0.55, 0.55, 8.2, 9.3, 9.9], "optB88-vdW": [0.44, 0.44, 9.0, 9.7, 10.2], "RPBE": [0.39, 0.39, 8.8, 9.6, 10.1], "bonds_at_the_saddle": "Mo–C 3.05 Å", "log10_prefactor": 13.7}, {"step": "Mo(CO)* → Mo* + CO*", "rev-vdW-DF2": [0.2, 0.2, 11.1, 11.5, 11.8], "r²SCAN+rVV10": [0.17, 0.2, 10.9, 11.4, 11.7], "optB88-vdW": [0.16, 0.16, 11.9, 12.1, 12.3], "RPBE": [0.12, 0.12, 12.6, 12.9, 13.1], "bonds_at_the_saddle": "Mo–C 2.77 Å", "log10_prefactor": 13.3}, {"step": "CO* → CO(g)", "times": "6", "rev-vdW-DF2": [1.97, 1.97, -4.7, -1.1, 1.4], "r²SCAN+rVV10": [2.17, 2.17, -6.7, -2.8, -0.1], "optB88-vdW": [1.91, 1.91, -4.0, -0.5, 1.8], "RPBE": [1.45, 1.45, 0.9, 3.5, 5.3], "log10_prefactor": 16.2}, {"step": "Mo* → Mo(s)", "reaction_energy_eV": {"rev-vdW-DF2": -1.12, "r²SCAN+rVV10": -1.18, "optB88-vdW": -1.03, "RPBE": -0.99}}]}]}, "competing_reactions": {"fastest_steps_of_each_reactant_and_ligand": {"Mo(CO)6*": [{"step": "Mo(CO)6* → Mo(CO)5* + CO*", "values": "as above"}, {"step": "Mo(CO)6* → Mo(CO)6(g)", "rev-vdW-DF2": [4.69, 4.69, -30.9, -22.1, -16.0], "r²SCAN+rVV10": [5.26, 5.26, -37.0, -27.2, -20.3], "optB88-vdW": [4.4, 4.4, -27.9, -19.6, -13.8], "RPBE": [2.05, 2.05, -2.9, 1.0, 3.8], "log10_prefactor": 19.1}], "CH3CH(CH3)OH*": [{"step": "CH3CH(CH3)OH* → CH3CH(CH3)O* + H*", "rev-vdW-DF2": [-1.58, 0.28, 11.7, 12.0, 12.1], "r²SCAN+rVV10": [-1.7, 0.29, 11.6, 11.9, 12.1], "optB88-vdW": [-1.6, 0.3, 11.5, 11.8, 12.0], "RPBE": [-1.34, 0.37, 10.8, 11.2, 11.5], "bonds_at_the_saddle": "O–H 1.18 Å", "log10_prefactor": 14.4}, {"step": "CH3CH(CH3)OH* → CH3CH(CH3)OH(g)", "rev-vdW-DF2": [1.03, 1.03, 6.5, 8.3, 9.5], "r²SCAN+rVV10": [1.19, 1.19, 4.8, 6.8, 8.2], "optB88-vdW": [1.08, 1.08, 5.9, 7.8, 9.1], "RPBE": [0.13, 0.13, 13.0, 13.1, 13.1], "log10_prefactor": 17.3}, {"step": "CH3CH(CH3)OH* → CH3CH(CH2)OH* + H*", "rev-vdW-DF2": [-0.52, 0.69, 6.6, 7.6, 8.3], "r²SCAN+rVV10": [-0.64, 0.69, 6.6, 7.6, 8.3], "optB88-vdW": [-0.44, 0.77, 5.8, 6.9, 7.7], "RPBE": [-0.16, 0.97, 3.6, 5.1, 6.2], "bonds_at_the_saddle": "C–H 1.54 Å", "log10_prefactor": 13.7}], "CO*": [{"step": "CO* → C* + O*", "rev-vdW-DF2": [-1.73, 0.83, 3.9, 5.4, 6.4], "r²SCAN+rVV10": [-1.88, 0.9, 3.1, 4.7, 5.8], "optB88-vdW": [-1.71, 0.82, 4.0, 5.4, 6.4], "RPBE": [-1.4, 1.03, 1.8, 3.6, 4.9], "bonds_at_the_saddle": "C–O 1.88 Å", "log10_prefactor": 12.7}, {"step": "CO* → CO(g)", "values": "as above"}]}, "the_precursor_alone": {"about": "One dose and purge of the precursor on the clean face at 400 °C, in rev-vdW-DF2's simulation.", "gases_given_off_less_taken_up_per_nm2": {"CO(g)": 100000, "Mo(CO)6(g)": -17000, "CO2(g)": 0.017}, "left_on_each_nm2": {"O*": 7.1, "C2*": 3.3, "C*": 0.6}, "one_of_its_routes": "Mo(CO)6(g) → Mo(s) + 6 CO(g)", "steps": [{"step": "Mo(CO)6(g) → Mo(CO)6*", "values": "as above"}, {"step": "Mo(CO)6* → Mo(CO)5* + CO*", "values": "as above"}, {"step": "Mo(CO)5* → Mo(CO)4* + CO*", "values": "as above"}, {"step": "Mo(CO)4* → Mo(CO)3* + CO*", "values": "as above"}, {"step": "Mo(CO)3* → Mo(CO)2* + CO*", "values": "as above"}, {"step": "Mo(CO)2* → Mo(CO)* + CO*", "values": "as above"}, {"step": "Mo(CO)* → Mo* + CO*", "values": "as above"}, {"step": "CO* → CO(g)", "times": "6", "values": "as above"}, {"step": "Mo* → Mo(s)", "values": "as above"}]}, "by_thermodynamics": {"about": "Each reactant's most favourable overall reaction by itself or with the film, whatever its rate, among the calculated solids and this network's gases, by rev-vdW-DF2's free energy at 300 °C.", "Mo(CO)6": {"reaction": "14 Mo(s) + Mo(CO)6(g) → 6 Mo2C(s) + 3 MoO2(s)", "electronic energy, and free energy at 200, 300 and 400 °C with each gas at 1 bar, in eV": {"rev-vdW-DF2": [-12.88, -11.18, -10.78, -10.4], "r²SCAN+rVV10": [-13.41, -11.72, -11.31, -10.93], "optB88-vdW": [-13.02, -11.33, -10.93, -10.54], "RPBE": [-7.84, -6.15, -5.75, -5.36]}, "agreement": "The functionals agree on the sign at 300 °C, where they differ by up to 5.56 eV, or 57% of its mean size."}, "CH3CH(CH3)OH": {"reaction": "13/2 Mo(s) + CH3CH(CH3)OH(g) → 3 Mo2C(s) + 1/2 MoO2(s) + 4 H2(g)", "electronic energy, and free energy at 200, 300 and 400 °C with each gas at 1 bar, in eV": {"rev-vdW-DF2": [-1.43, -3.79, -4.09, -4.41], "r²SCAN+rVV10": [-0.98, -3.34, -3.64, -3.96], "optB88-vdW": [-1.47, -3.83, -4.13, -4.45], "RPBE": [-0.16, -2.52, -2.82, -3.14]}, "agreement": "The functionals agree on the sign at 300 °C, where they differ by up to 1.31 eV, or 36% of its mean size."}}, "decomposition_in_the_gas": {"method": "Single points in Gaussian bases in our DFT code, on PBE0-D3(BJ) structures, for the single steps that a search with the learned potential OrbMol-v2 found likeliest. Saddles have transition-state theory's rates, and bonds that break without one a ceiling, from rejoining at every collision. The rates are for 10 Pa of the vapour in 100 Pa of N2, and are forward ones alone, so less is lost where the products rejoin. Surfaces, chains and routes of several steps aren't counted, and can be far faster. Against 5 measured rates of silanes' and aluminium alkyls' eliminations at high pressure, the rates were off by a mean factor of 18.1 in ωB97M-V, 19.8 in PBE0-D3(BJ) and 86.0 in r²SCAN-D4. As free-energy barriers, in ωB97M-V, 8 differences between them of over 0.2 eV (0.68 on average) were 29% off, and 100% had the right sign. So ωB97M-V missed our pass mark (tenfold, with differences under 50% off and 85% right in sign). No transition metal's rate was checked, nor the slowing at low pressure. These rates aren't in the simulation.", "Mo(CO)6": {"fastest_at_400_°C": "Mo(CO)6 → Mo(CO)5 + CO", "log10 of a ceiling on the calculated channels' forward rate per second at 200, 300 and 400 °C": {"ωB97M-V": [1.6, 4.4, 5.6], "PBE0-D3(BJ)": [0.0, 3.2, 5.1], "r²SCAN-D4": [0.0, 3.2, 5.1], "ωB97M(2)": [0.3, 3.5, 5.2], "CCSD(T)": [1.2, 4.1, 5.5]}}, "CH3CH(CH3)OH": {"fastest_at_400_°C": "CH3CH(CH3)OH → CH3CHCH2 + H2O", "log10 of the calculated channels' forward rate per second at 200, 300 and 400 °C": {"ωB97M-V": [-16.1, -10.9, -7.3], "PBE0-D3(BJ)": [-15.7, -10.5, -6.9], "r²SCAN-D4": [-14.0, -9.2, -5.6], "ωB97M(2)": [-16.6, -11.3, -7.6], "CCSD(T)": [-16.9, -11.6, -7.8]}}}}, "simulated_growth": {"about": "Simulated every 25 °C. Growth is the metal's atoms a nm² in the last cycle, and counts from 0.15. It's unlimited, as in chemical vapour deposition, if it's over 30 or if a dose of the precursor by itself still deposits over a quarter as much after 200 to 1,900 s of it, on the shared steps, which lack any traps or routes that this cycle's add. That deposit may then still be changing, by tenfold or more. What one reactant deposits otherwise is named at about that share, and etching is a net loss of the metal. Such rates assume an endless supply of gas. Self-limited growth needn't be saturated, since the cycle may clear the residues that stop a reactant by itself. A window is where growth is self-limited, the metal's share of the deposit is within 9 at.% of the film's, the precursor doesn't go on depositing with its residues, and no foreign solid is named. One is named only if it's favoured at the end of every dose (in unlimited growth, of the precursor's), among the elements and the incomplete set of compounds, nearly all binary, that were calculated. The face also has to hold over one atom a nm² of each of its foreign elements, even if only in whole ligands, so a solid may be favoured within a window too. Of several, the one that gains most for each of its atoms is named, though another may be more stable. All four functionals put every checked deposition from a halide, a carbonyl or RuO4 too far uphill, by about half of its enthalpy's mean size, so a lack of growth, or etching, may be false even where they agree.", "doubt": "The precursor's carbon has no sink in the model's main runs, so any that stays shuts the face, and limits the growth by assumption. A lack of deposition by the precursor alone, or a window's upper end, is therefore no sign that it's stable. In the other limit, if its carbon can also become graphite with no barrier, which may be too easy, the precursor alone first goes on depositing at 125 °C in rev-vdW-DF2. Only bare C atoms and chains become graphite, so any other fragments can jam the face, and delay that by over 100 K. Near or below the simulated amounts of O*, DFT's layers rebuild the face or react, so their saturation is unsure, and a real face may go on reacting.", "rev-vdW-DF2": {"°C": [100, 150, 200, 250, 300, 350, 400], "Mo in a cycle": [0.043, 1.0, 32, 360, 3.6, 740, 610], "Mo from the precursor alone, with no sink for its carbon": [0.036, 1.8, 47, 840, 240, 1100, 2200], "the same if its residues can form solids": [0.04, 1.9, 55, 1000, 10000, 270, 140], "Mo from the precursor alone, if its residues can form solids, and its carbon graphite, with no barrier": [0.04, 1.9, 55, 1000, 10000, 270, 140], "still_changing_in_the_last_cycle": "150, 225 to 275, 350 to 400, 475, 550 and 650 °C", "C left in broken ligands by its first dose": [0, 0.16, 3.0, 4.6, 4.6, 4.5, 7.1], "at_100_°C_where_the_cycles_give_no_growth": {"left_on_each_nm2": {"Mo(CO)4*": 1.9, "O*": 1.8, "C*": 1.8, "H*": 0.63}, "most_limiting_step": "CO* → CO(g), in the dose and purge of Mo(CO)6. Its barrier on the bare face is 1.97 eV. Made ten times faster both ways, it raises the growth a few cycles later from 0.043 to 0.17, the most of 3 tried that pile up no residue. Over the last 20 of 200 more cycles the mean growth is 0.17 with that haste, and 0.04 without."}}, "r²SCAN+rVV10": {"°C": [100, 150, 200, 250, 300, 350, 400], "Mo in a cycle": [0, 0.17, 2.0, 24, 11, 1.5, 32], "Mo from the precursor alone, with no sink for its carbon": [0, 0.18, 5.0, 79, 850, 210, 1100], "the same if its residues can form solids": [0, 0.18, 5.0, 94, 1300, 9800, 1600], "Mo from the precursor alone, if its residues can form solids, and its carbon graphite, with no barrier": [0, 0.18, 5.0, 94, 1300, 9800, 1600], "still_changing_in_the_last_cycle": "175, 225 to 350, 425 to 475, 525, 575 and 650 °C", "C left in broken ligands by its first dose": [0, 0.096, 0.3, 2.7, 4.6, 4.5, 4.4], "at_125_°C_where_the_cycles_give_no_growth": {"left_on_each_nm2": {"Mo(CO)4*": 2.1, "Mo(CO)3*": 0.17, "O*": 0.16, "C*": 0.16}, "most_limiting_step": "CO* → CO(g), in the dose and purge of Mo(CO)6. Its barrier on the bare face is 2.17 eV. Made ten times faster both ways, it raises the growth a few cycles later from 0.025 to 0.13, the most of 3 tried that pile up no residue. Over the last 20 of 200 more cycles the mean growth is 0.12 with that haste, and 0.025 without."}}, "optB88-vdW": {"°C": [100, 150, 200, 250, 300, 350, 400], "Mo in a cycle": [0.16, 4.3, 130, 960, 13, 1000, 1400], "Mo from the precursor alone, with no sink for its carbon": [0.1, 6.4, 170, 2700, 240, 1300, 2600], "Mo from the precursor alone, if its residues can form solids, and its carbon graphite, with no barrier": [0.1, 6.8, 180, 3000, 100, 32, 11], "still_changing_in_the_last_cycle": "250 to 275, 350 to 375, 475 to 575 and 625 to 650 °C", "C left in broken ligands by its first dose": [0, 0.42, 4.6, 4.6, 4.5, 7.0, 7.1], "at_75_°C_where_the_cycles_give_no_growth": {"left_on_each_nm2": {"Mo(CO)4*": 2.0, "O*": 1.4, "C*": 1.4}, "most_limiting_step": "CO* → CO(g), in the dose and purge of Mo(CO)6. Its barrier on the bare face is 1.91 eV. Made ten times faster both ways, it raises the growth a few cycles later from 0.016 to 0.062, the most of 3 tried that pile up no residue. Over the last 20 of 200 more cycles the mean growth is 0.061 with that haste, and 0.015 without."}}, "RPBE": {"°C": [100, 150, 200, 250, 300, 350, 400], "Mo in a cycle": [87, 1900, 10000, 4200, 1400, 570, 280], "Mo from the precursor alone, with no sink for its carbon": [84, 1900, 130, 87, 83, 51, 91], "Mo from the precursor alone, if its residues can form solids, and its carbon graphite, with no barrier": [88, 1900, 140, 45, 22, 12, 7.6], "still_changing_in_the_last_cycle": "175, 225 to 250, 400, 525 to 550, 600 and 650 °C", "C left in broken ligands by its first dose": [0.14, 2.7, 2.3, 3.9, 3.9, 3.6, 3.5]}, "rev-vdW-DF2, if every adsorbate crowds every other": {"50 to 100 °C": "no growth of Mo, with solid MoC favoured", "125 to 250 °C": "unlimited growth, with solid C favoured", "275 to 300 °C": "unlimited growth, with solid C favoured; the precursor by itself deposits more if its residues can form Mo2C", "325 to 650 °C": "unlimited growth, with solid C favoured"}}, "one_simulated_cycle": {"about": "Cycle 100 of rev-vdW-DF2's simulation at 125 °C, on each nm². Only the largest amounts are given.", "doses": [{"dose": "Mo(CO)6", "gases_given_off_less_taken_up": {"CO(g)": 1.4, "Mo(CO)6(g)": -0.28}, "left_after_its_purge": {"O*": 7.0, "C*": 5.0, "C2*": 1.7, "H*": 0.89, "Mo(CO)4*": 0.87}}, {"dose": "CH3CH(CH3)OH", "gases_given_off_less_taken_up": {"CO(g)": 0.27}, "left_after_its_purge": {"O*": 7.0, "C*": 5.0, "C2*": 1.7, "H*": 0.88, "Mo(CO)4*": 0.8}}]}, "simulated_window_up_to_400_°C": {"rev-vdW-DF2": "none", "r²SCAN+rVV10": "none", "optB88-vdW": "none", "RPBE": "none", "agreement": "No functional has one.", "rev-vdW-DF2, if every adsorbate crowds every other": "none"}}